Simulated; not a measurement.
{"formula": "CsRbAl2F8", "space_group": "R-3", "property": "spin–orbit splittings at the band edges", "method": {"name": "r²SCAN with spin–orbit coupling", "program": "dft", "known_error": "In our tests on 11 semiconductors with no atom heavier than tellurium, r²SCAN's split-off energies were typically 5% under the measured ones (in Carrier and Wei, arXiv:cond-mat/0403409), while its gaps are usually too narrow, and its spin splittings have had only one test against measurement (Sakano et al., arXiv:1205.3005)."}, "notes": ["The bands, and so the gap, were made self-consistent with spin–orbit coupling, with no atom moved.", "The crystal has an inversion, which with time reversal keeps every level twofold, so no band's spins are split.", "Coordinates of k are in the reciprocal axes of the conventional cell.", "The remaining notes are on the crystal's structure and ground state.", "The gap of a halide in r²SCAN is typically 25 to 35% too narrow, by our tests."], "caution": "The crystal's structure or ground state is in some doubt; see the notes after the results.", "structure": {"cell": {"a": 6.381, "c": 19.664}, "sites": [["Cs", "3a", 0, 0, 0], ["Rb", "3b", 0, 0, 0.5], ["Al", "6c", 0, 0, 0.2598], ["F", "6c", 0, 0, 0.3454], ["F", "18f", 0.0342, 0.2652, 0.767]], "relaxed_in": "r²SCAN", "starting_structure": "a calculated one from the Alexandria database"}, "values": {"r²SCAN_gap_without_the_coupling_eV": 7.61, "r²SCAN_gap_with_the_coupling_eV": 7.61, "valence_top_at": "near k = (0.08, 0.25, 1.08)", "conduction_bottom_at": "Γ", "valence_spin_splitting_meV": 0, "valence_spin_splitting_coefficient_α_eV_Å": 0, "conduction_spin_splitting_meV": 0, "conduction_spin_splitting_coefficient_α_eV_Å": 0}, "ground_state": {"method": "r²SCAN", "program": "dft", "energy_above_hull_meV_per_atom": 112, "magnetic_order": "none"}, "notes_on_the_results": {"notes": ["Without the coupling, neither edge is a threefold level that lies clear of the other bands, so no split-off energy is given.", "The remaining notes are on the crystal's structure and ground state.", "The crystal's relaxation moved far from the starting structure."]}, "run_times": {"this_property": ["r²SCAN+SOC single point with band energies (12 atoms, 50 k-points, with a search for the band edges over many further k-points): 9 s on 16 vCPUs (Intel Xeon)."]}}